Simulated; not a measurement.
{"material": "amorphous Ti₀.₆Hf₀.₄O₁.₇₁N₀.₁₉ on Si", "family": "amorphous insulators on silicon, germanium and other cubic channels", "design": {"channel": "Si", "host": "Ti", "guest": "Hf", "share": 0.4, "nitrogen": 0.1}, "what": "one periodic stack of amorphous Ti₀.₆Hf₀.₄O₁.₇₁N₀.₁₉ and Si(001), with two interfaces", "formula": "Hf16Ti24N10O81Si88", "method": "A stack is periodic, with two abrupt interfaces on Si(001), and has no native oxide, interlayer, hydrogen or fixed charge. The insulator has just enough extra anions to take the electrons of the faces' cut bonds. The insulator was melted and quenched between the faces by the learned potential PET-MAD, with every mass set to 25 u, under restraints that keep the channel whole, its back bonds free of anions, the anions apart and the film unpolarised. Then r²SCAN relaxed it for up to about eight steps at one k-point, with the channel's inner planes held, and lined up the two sides by the potentials at their atoms. The insulator's edges are medians over 6 cells of the glass alone, which PET-MAD quenched and r²SCAN relaxed. They are from PBE0 with 1/ε∞ of exact exchange, in one snapshot of PET-MAD's zero-point and 300 K vibrations. The channel's edges are HSE06's at r²SCAN's lattice, with the valence edge raised as spin–orbit coupling raises r²SCAN's. The code is our DFT code, but for the channel's lattice and spin–orbit shift and the glass's ε∞, which are VASP's.", "check_against_measurements": {"summary": "This method failed its check, against internal photoemission from one group on 12 channels and photoemission from seven groups on silicon. Between channels, a change in the insulator's conduction edge over the channel's valence edge was 0.68 eV off (root mean square), where 0.5 was allowed and predicting no change gives 0.70. A change of insulator was 0.69 eV off for electrons, against 0.64, and 0.87 for holes, against 0.92. Without silica, both were about twice as far off as predicting no change. Against internal photoemission, the conduction edges of insulators other than silica lay 0.5 eV too low on silicon, on average, and 0.5 eV too high on germanium. Barriers for holes were 0.7 eV too high on average, and Al₂O₃'s and HfO₂'s on silicon 0.9 to 2.3 eV too high. Nine of the alloy channels weren't compared, SiGe among them. The channel's gap, which the barrier for electrons subtracts, is unchecked, as are the density, the permittivity and the bonds.", "properties": {}}, "caveats": ["The potential feels no long-range field, and it sets where the ions near the interface end up, and so the interface's dipole. Melting eight pairs again in r²SCAN moved their mean barriers by up to 0.7 eV, and the standard errors leave that out.", "A stack has a gap if r²SCAN gives it over 0.3 eV at its one k-point. The others are averaged in, and the mean is unsound if they are the majority.", "By our own rule, a cell is partly crystallised if its cations' strongest Bragg peak is over half a perfect crystal's. Glassy ones have 0.15 to 0.4 of it, and some lie between.", "The hybrid's gaps of these glasses can miss those of real films by about 2 eV either way. Silica's is 9.9 eV against a measured 8.9 (Afanas'ev and Stesmans, 2000)."], "against_photoemission": "This very pair wasn't compared. In the check's TiO₂ on Si, the barrier for holes is 1.13 eV above one group's measured value. Nitrogen moves the valence edge, and this design may miss by another amount.", "this_stack": {"electron_barrier_ev": null, "hole_barrier_ev": null, "r2scan_gap_at_one_k_point_ev": 0.139}, "mean_of_all_stacks": {"electron_barrier_ev": null, "hole_barrier_ev": null, "percent_with_a_gap": 20.0}, "partly_crystallised": false, "strongest_bragg_peak_of_the_cations": 0.353, "mean_atom_of_the_channel_faces": {"bonds_to_insulator_anions": 2.0, "bonds_to_insulator_cations": 0.0, "bonds_along_the_face": 0.0, "share_with_under_four_bonds": 0.0}, "largest_force_left_ev_angstrom": 0.773, "quench_ps": 13.8, "structure_from_learned_potential": {"lattice_angstrom": [[10.88, 0.0, 0.0], [0.0, 10.88, 0.0], [0.0, 0.0, 29.767]], "sites_fractional": [["Si", 0.0305, 0.0249, 0.4621], ["Si", 0.2328, 0.2377, 0.4571], ["Si", 0.0145, 0.5243, 0.4502], ["Si", 0.2198, 0.7278, 0.4591], ["Si", 0.5188, 0.0379, 0.4611], ["Si", 0.7461, 0.23, 0.4657], ["Si", 0.5205, 0.5275, 0.4554], ["Si", 0.7253, 0.7315, 0.452], ["Si", 0.1279, 0.3786, 0.41], ["Si", 0.3776, 0.1327, 0.412], ["Si", 0.1271, 0.8794, 0.4136], ["Si", 0.3711, 0.6296, 0.4122], ["Si", 0.6344, 0.3751, 0.4166], ["Si", 0.8813, 0.1251, 0.4155], ["Si", 0.6163, 0.8835, 0.4136], ["Si", 0.8725, 0.6308, 0.4068], ["Si", 0.9995, 0.2506, 0.3666], ["Si", 0.2537, 0.0016, 0.3669], ["Si", 0.0028, 0.7575, 0.3654], ["Si", 0.2536, 0.5015, 0.3651], ["Si", 0.5052, 0.256, 0.3673], ["Si", 0.752, 0.0018, 0.368], ["Si", 0.4973, 0.7542, 0.3665], ["Si", 0.7495, 0.4973, 0.3655], ["Si", 0.125, 0.125, 0.3198], ["Si", 0.375, 0.375, 0.3198], ["Si", 0.125, 0.625, 0.3198], ["Si", 0.375, 0.875, 0.3198], ["Si", 0.625, 0.125, 0.3198], ["Si", 0.875, 0.375, 0.3198], ["Si", 0.625, 0.625, 0.3198], ["Si", 0.875, 0.875, 0.3198], ["Si", 0.0, 0.0, 0.2741], ["Si", 0.25, 0.25, 0.2741], ["Si", 0.0, 0.5, 0.2741], ["Si", 0.25, 0.75, 0.2741], ["Si", 0.5, 0.0, 0.2741], ["Si", 0.75, 0.25, 0.2741], ["Si", 0.5, 0.5, 0.2741], ["Si", 0.75, 0.75, 0.2741], ["Si", 0.125, 0.375, 0.2284], ["Si", 0.375, 0.125, 0.2284], ["Si", 0.125, 0.875, 0.2284], ["Si", 0.375, 0.625, 0.2284], ["Si", 0.625, 0.375, 0.2284], ["Si", 0.875, 0.125, 0.2284], ["Si", 0.625, 0.875, 0.2284], ["Si", 0.875, 0.625, 0.2284], ["Si", 0.0, 0.25, 0.1827], ["Si", 0.25, 0.0, 0.1827], ["Si", 0.0, 0.75, 0.1827], ["Si", 0.25, 0.5, 0.1827], ["Si", 0.5, 0.25, 0.1827], ["Si", 0.75, 0.0, 0.1827], ["Si", 0.5, 0.75, 0.1827], ["Si", 0.75, 0.5, 0.1827], ["Si", 0.125, 0.125, 0.1371], ["Si", 0.375, 0.375, 0.1371], ["Si", 0.125, 0.625, 0.1371], ["Si", 0.375, 0.875, 0.1371], ["Si", 0.625, 0.125, 0.1371], ["Si", 0.875, 0.375, 0.1371], ["Si", 0.625, 0.625, 0.1371], ["Si", 0.875, 0.875, 0.1371], ["Si", 0.0008, 0.9994, 0.0893], ["Si", 0.2484, 0.2511, 0.0885], ["Si", 0.0012, 0.4991, 0.0928], ["Si", 0.2523, 0.7468, 0.0906], ["Si", 0.4937, 0.0062, 0.0911], ["Si", 0.756, 0.2434, 0.0939], ["Si", 0.4996, 0.5006, 0.09], ["Si", 0.7482, 0.7512, 0.0903], ["Si", 0.1159, 0.375, 0.044], ["Si", 0.3779, 0.1328, 0.0405], ["Si", 0.1282, 0.8717, 0.0445], ["Si", 0.3716, 0.6206, 0.0416], ["Si", 0.6371, 0.3722, 0.0511], ["Si", 0.8711, 0.123, 0.0438], ["Si", 0.6164, 0.878, 0.0468], ["Si", 0.8814, 0.6253, 0.0477], ["Si", 0.9632, 0.277, 0.9983], ["Si", 0.266, 0.9823, 0.9983], ["Si", 0.0206, 0.7256, 0.9995], ["Si", 0.2205, 0.5145, 0.9969], ["Si", 0.5398, 0.2426, 0.0001], ["Si", 0.7213, 0.0158, 0.0001], ["Si", 0.4746, 0.7758, 0.9998], ["Si", 0.7741, 0.4819, 0.0048], ["O", 0.8513, 0.7197, 0.8704], ["O", 0.5717, 0.7964, 0.7625], ["O", 0.9636, 0.5881, 0.5658], ["O", 0.7424, 0.0089, 0.5633], ["O", 0.7629, 0.5366, 0.6239], ["O", 0.9302, 0.8242, 0.5811], ["Hf", 0.6481, 0.9429, 0.6212], ["O", 0.9586, 0.3334, 0.5801], ["N", 0.4891, 0.2364, 0.8635], ["O", 0.5207, 0.7383, 0.9491], ["Hf", 0.2471, 0.9433, 0.7871], ["N", 0.5835, 0.6582, 0.6941], ["O", 0.9675, 0.0823, 0.6073], ["O", 0.4568, 0.484, 0.5025], ["O", 0.5263, 0.7624, 0.8608], ["O", 0.9527, 0.7723, 0.9545], ["O", 0.2588, 0.7712, 0.5099], ["O", 0.9722, 0.9678, 0.8973], ["O", 0.5831, 0.0788, 0.8011], ["Hf", 0.8877, 0.6774, 0.6226], ["O", 0.9359, 0.4459, 0.4874], ["O", 0.7104, 0.4166, 0.8895], ["O", 0.1325, 0.133, 0.4702], ["O", 0.8761, 0.9237, 0.711], ["Ti", 0.2096, 0.7326, 0.8437], ["O", 0.0688, 0.198, 0.6926], ["N", 0.3069, 0.1267, 0.7955], ["Hf", 0.8806, 0.3116, 0.9033], ["O", 0.3348, 0.771, 0.8013], ["Ti", 0.5123, 0.6941, 0.8069], ["O", 0.7433, 0.0869, 0.6459], ["Hf", 0.4686, 0.1509, 0.7548], ["O", 0.8037, 0.1715, 0.7249], ["O", 0.9933, 0.1799, 0.8647], ["Ti", 0.8726, 0.0552, 0.8551], ["O", 0.2931, 0.7539, 0.897], ["O", 0.5434, 0.1972, 0.6928], ["O", 0.3809, 0.9697, 0.7362], ["O", 0.1025, 0.0236, 0.7548], ["O", 0.1939, 0.0275, 0.9539], ["Ti", 0.4445, 0.6147, 0.6587], ["O", 0.2456, 0.21, 0.8941], ["O", 0.6848, 0.5631, 0.9714], ["O", 0.2412, 0.5188, 0.562], ["O", 0.49, 0.3276, 0.7737], ["O", 0.7851, 0.7874, 0.4977], ["Ti", 0.8799, 0.4461, 0.5436], ["O", 0.2146, 0.3048, 0.6303], ["Hf", 0.5761, 0.4051, 0.8274], ["Hf", 0.3359, 0.4435, 0.7512], ["Hf", 0.931, 0.0798, 0.6764], ["O", 0.0892, 0.7833, 0.7241], ["O", 0.7654, 0.9317, 0.9586], ["Hf", 0.8238, 0.1869, 0.5828], ["O", 0.9786, 0.4252, 0.8666], ["O", 0.5884, 0.4113, 0.6598], ["Ti", 0.6986, 0.5327, 0.6823], ["N", 0.3431, 0.7554, 0.6759], ["Hf", 0.0868, 0.9554, 0.5824], ["O", 0.6281, 0.1269, 0.9824], ["Ti", 0.3509, 0.4109, 0.54], ["Ti", 0.1648, 0.7969, 0.6646], ["Ti", 0.4016, 0.0268, 0.5687], ["Hf", 0.1561, 0.2094, 0.7554], ["Ti", 0.0492, 0.3224, 0.6444], ["O", 0.2644, 0.4472, 0.9511], ["O", 0.7311, 0.3255, 0.8045], ["Hf", 0.3716, 0.3492, 0.9108], ["O", 0.7596, 0.1797, 0.878], ["Ti", 0.4611, 0.837, 0.7123], ["O", 0.2863, 0.291, 0.5046], ["Hf", 0.1435, 0.6598, 0.5465], ["Ti", 0.9756, 0.8943, 0.7666], ["Ti", 0.6977, 0.2581, 0.6717], ["Ti", 0.8537, 0.8512, 0.9135], ["Ti", 0.6119, 0.4547, 0.5925], ["O", 0.5933, 0.918, 0.6877], ["N", 0.9448, 0.5478, 0.7843], ["O", 0.6357, 0.1288, 0.47], ["O", 0.8382, 0.646, 0.6962], ["O", 0.1717, 0.7895, 0.596], ["O", 0.238, 0.0328, 0.5652], ["O", 0.0913, 0.8288, 0.8107], ["O", 0.4493, 0.3688, 0.5874], ["N", 0.1065, 0.6266, 0.4771], ["O", 0.8774, 0.2568, 0.6505], ["O", 0.0499, 0.6694, 0.6534], ["Hf", 0.7315, 0.7978, 0.7147], ["O", 0.2486, 0.968, 0.8545], ["O", 0.6643, 0.5875, 0.8134], ["O", 0.6235, 0.6309, 0.4682], ["O", 0.4323, 0.1398, 0.6118], ["O", 0.4748, 0.0009, 0.8872], ["O", 0.3119, 0.2602, 0.7179], ["O", 0.2136, 0.3603, 0.7939], ["O", 0.4761, 0.4863, 0.8843], ["O", 0.8326, 0.7759, 0.775], ["O", 0.3718, 0.4737, 0.6827], ["O", 0.0962, 0.9474, 0.6549], ["Ti", 0.8354, 0.3054, 0.7596], ["O", 0.0275, 0.448, 0.6798], ["Ti", 0.3445, 0.1111, 0.8578], ["O", 0.4592, 0.0207, 0.5103], ["Ti", 0.0639, 0.454, 0.8159], ["N", 0.5125, 0.3409, 0.9557], ["O", 0.5173, 0.5945, 0.6037], ["O", 0.7601, 0.3988, 0.7144], ["O", 0.7997, 0.2506, 0.517], ["O", 0.1912, 0.5522, 0.7436], ["Ti", 0.6021, 0.4753, 0.9289], ["Hf", 0.0304, 0.5984, 0.722], ["Hf", 0.3894, 0.2891, 0.6496], ["O", 0.7535, 0.804, 0.6399], ["O", 0.4411, 0.5415, 0.7958], ["O", 0.7122, 0.4726, 0.5442], ["O", 0.6805, 0.2833, 0.6055], ["O", 0.4896, 0.9023, 0.5941], ["N", 0.8585, 0.3785, 0.9737], ["N", 0.01, 0.2135, 0.9487], ["Ti", 0.85, 0.8999, 0.5346], ["O", 0.7431, 0.9531, 0.8708], ["O", 0.8964, 0.0119, 0.7972], ["Ti", 0.8269, 0.6477, 0.8168], ["O", 0.3751, 0.8842, 0.98], ["Ti", 0.605, 0.0988, 0.8612], ["N", 0.9894, 0.9759, 0.5148], ["Ti", 0.093, 0.1112, 0.9129], ["Ti", 0.4375, 0.8305, 0.9059], ["O", 0.1238, 0.6242, 0.984], ["O", 0.9988, 0.2973, 0.7776], ["O", 0.166, 0.5781, 0.8412]]}, "structure_after_r2scan": {"lattice_angstrom": [[10.88, 0.0, 0.0], [0.0, 10.88, 0.0], [0.0, 0.0, 29.767]], "sites_fractional": [["Si", 0.0294, 0.0267, 0.4611], ["Si", 0.233, 0.2369, 0.4561], ["Si", 0.0162, 0.5188, 0.4494], ["Si", 0.2073, 0.7335, 0.4621], ["Si", 0.5212, 0.0333, 0.4595], ["Si", 0.7447, 0.2257, 0.4648], ["Si", 0.521, 0.5292, 0.4562], ["Si", 0.727, 0.7292, 0.4505], ["Si", 0.1301, 0.3772, 0.4088], ["Si", 0.3784, 0.1308, 0.4122], ["Si", 0.1227, 0.8793, 0.4133], ["Si", 0.3683, 0.6344, 0.4154], ["Si", 0.6329, 0.375, 0.4176], ["Si", 0.8802, 0.1255, 0.415], ["Si", 0.6191, 0.8819, 0.4126], ["Si", 0.8736, 0.6273, 0.4068], ["Si", 0.9998, 0.2503, 0.3659], ["Si", 0.2529, 0.0006, 0.3668], ["Si", 0.0014, 0.7557, 0.3649], ["Si", 0.2557, 0.5043, 0.3656], ["Si", 0.505, 0.2556, 0.3673], ["Si", 0.7524, 0.0016, 0.3672], ["Si", 0.4962, 0.7531, 0.3668], ["Si", 0.7484, 0.4958, 0.3655], ["Si", 0.125, 0.125, 0.3198], ["Si", 0.375, 0.375, 0.3198], ["Si", 0.125, 0.625, 0.3198], ["Si", 0.375, 0.875, 0.3198], ["Si", 0.625, 0.125, 0.3198], ["Si", 0.875, 0.375, 0.3198], ["Si", 0.625, 0.625, 0.3198], ["Si", 0.875, 0.875, 0.3198], ["Si", 0.0, 0.0, 0.2741], ["Si", 0.25, 0.25, 0.2741], ["Si", 0.0, 0.5, 0.2741], ["Si", 0.25, 0.75, 0.2741], ["Si", 0.5, 0.0, 0.2741], ["Si", 0.75, 0.25, 0.2741], ["Si", 0.5, 0.5, 0.2741], ["Si", 0.75, 0.75, 0.2741], ["Si", 0.125, 0.375, 0.2284], ["Si", 0.375, 0.125, 0.2284], ["Si", 0.125, 0.875, 0.2284], ["Si", 0.375, 0.625, 0.2284], ["Si", 0.625, 0.375, 0.2284], ["Si", 0.875, 0.125, 0.2284], ["Si", 0.625, 0.875, 0.2284], ["Si", 0.875, 0.625, 0.2284], ["Si", 0.0, 0.25, 0.1827], ["Si", 0.25, 0.0, 0.1827], ["Si", 0.0, 0.75, 0.1827], ["Si", 0.25, 0.5, 0.1827], ["Si", 0.5, 0.25, 0.1827], ["Si", 0.75, 0.0, 0.1827], ["Si", 0.5, 0.75, 0.1827], ["Si", 0.75, 0.5, 0.1827], ["Si", 0.125, 0.125, 0.1371], ["Si", 0.375, 0.375, 0.1371], ["Si", 0.125, 0.625, 0.1371], ["Si", 0.375, 0.875, 0.1371], ["Si", 0.625, 0.125, 0.1371], ["Si", 0.875, 0.375, 0.1371], ["Si", 0.625, 0.625, 0.1371], ["Si", 0.875, 0.875, 0.1371], ["Si", 0.9979, 0.0002, 0.0905], ["Si", 0.2481, 0.2518, 0.0894], ["Si", 0.0006, 0.4985, 0.0927], ["Si", 0.2535, 0.7448, 0.0908], ["Si", 0.4975, 0.002, 0.0904], ["Si", 0.7548, 0.2437, 0.0931], ["Si", 0.5001, 0.4999, 0.0898], ["Si", 0.7475, 0.7506, 0.0899], ["Si", 0.1152, 0.3734, 0.044], ["Si", 0.3767, 0.1318, 0.0425], ["Si", 0.1225, 0.8703, 0.0475], ["Si", 0.3738, 0.6192, 0.0404], ["Si", 0.6339, 0.3706, 0.0493], ["Si", 0.8704, 0.1203, 0.043], ["Si", 0.6168, 0.8718, 0.0435], ["Si", 0.8771, 0.6219, 0.0471], ["Si", 0.9617, 0.2759, 0.9986], ["Si", 0.2591, 0.9827, 0.0039], ["Si", 0.0227, 0.7217, 0.0023], ["Si", 0.2209, 0.5127, 0.9977], ["Si", 0.5363, 0.234, 0.0002], ["Si", 0.7234, 0.0109, 0.9981], ["Si", 0.4666, 0.7775, 0.996], ["Si", 0.7712, 0.4795, 0.0028], ["O", 0.8675, 0.7103, 0.8693], ["O", 0.6155, 0.7836, 0.7623], ["O", 0.9614, 0.5572, 0.5662], ["O", 0.749, 0.988, 0.5638], ["O", 0.764, 0.523, 0.6236], ["O", 0.9626, 0.7885, 0.5741], ["Hf", 0.6503, 0.9275, 0.6223], ["O", 0.9723, 0.3072, 0.5771], ["N", 0.4809, 0.2445, 0.8579], ["O", 0.4973, 0.7539, 0.9424], ["Hf", 0.2805, 0.9242, 0.7877], ["N", 0.5874, 0.6316, 0.6976], ["O", 0.9738, 0.0485, 0.6043], ["O", 0.4594, 0.4858, 0.5042], ["O", 0.5503, 0.7685, 0.8528], ["O", 0.955, 0.7692, 0.9564], ["O", 0.2188, 0.7908, 0.5139], ["O", 0.9857, 0.9608, 0.898], ["O", 0.5852, 0.0627, 0.8014], ["Hf", 0.8951, 0.657, 0.6212], ["O", 0.9372, 0.4339, 0.4849], ["O", 0.7117, 0.3904, 0.8873], ["O", 0.1322, 0.1336, 0.4707], ["O", 0.8937, 0.9066, 0.7113], ["Ti", 0.2481, 0.6633, 0.8206], ["O", 0.0851, 0.1721, 0.689], ["N", 0.3159, 0.1138, 0.7949], ["Hf", 0.882, 0.3022, 0.9024], ["O", 0.3827, 0.759, 0.779], ["Ti", 0.5454, 0.6777, 0.8029], ["O", 0.7538, 0.0701, 0.6443], ["Hf", 0.4783, 0.1402, 0.7537], ["O", 0.8149, 0.148, 0.7229], ["O", 0.009, 0.1752, 0.8638], ["Ti", 0.9019, 0.046, 0.853], ["O", 0.317, 0.7085, 0.8722], ["O", 0.5617, 0.1784, 0.6924], ["O", 0.403, 0.9639, 0.7337], ["O", 0.1315, 0.9939, 0.7525], ["O", 0.1905, 0.0259, 0.958], ["Ti", 0.4531, 0.5998, 0.6592], ["O", 0.2579, 0.195, 0.8946], ["O", 0.6825, 0.5568, 0.9668], ["O", 0.2414, 0.5161, 0.5624], ["O", 0.501, 0.3229, 0.7689], ["O", 0.794, 0.7847, 0.4953], ["Ti", 0.8832, 0.417, 0.5405], ["O", 0.2308, 0.2805, 0.6274], ["Hf", 0.5807, 0.3854, 0.8277], ["Hf", 0.3485, 0.4287, 0.7491], ["Hf", 0.9455, 0.0563, 0.673], ["O", 0.0932, 0.7626, 0.7199], ["O", 0.7706, 0.9365, 0.9533], ["Hf", 0.8369, 0.1629, 0.5805], ["O", 0.9642, 0.4182, 0.8623], ["O", 0.5958, 0.389, 0.6586], ["Ti", 0.7051, 0.5116, 0.6822], ["N", 0.3568, 0.7433, 0.6773], ["Hf", 0.1076, 0.9356, 0.578], ["O", 0.6287, 0.1224, 0.9825], ["Ti", 0.3518, 0.4095, 0.54], ["Ti", 0.1795, 0.781, 0.6606], ["Ti", 0.4162, 0.0126, 0.5677], ["Hf", 0.1711, 0.1842, 0.7514], ["Ti", 0.0671, 0.3, 0.6412], ["O", 0.2614, 0.4458, 0.9511], ["O", 0.7351, 0.3043, 0.801], ["Hf", 0.3656, 0.3511, 0.9091], ["O", 0.7754, 0.1597, 0.8758], ["Ti", 0.469, 0.8137, 0.7184], ["O", 0.2858, 0.2944, 0.5034], ["Hf", 0.1279, 0.649, 0.5484], ["Ti", 0.007, 0.8662, 0.7634], ["Ti", 0.7115, 0.2371, 0.6693], ["Ti", 0.8656, 0.8409, 0.914], ["Ti", 0.619, 0.438, 0.5913], ["O", 0.6057, 0.89, 0.6876], ["N", 0.9633, 0.5271, 0.7806], ["O", 0.6337, 0.1269, 0.4724], ["O", 0.8489, 0.6248, 0.6945], ["O", 0.1965, 0.7741, 0.5977], ["O", 0.2523, 0.0315, 0.5696], ["O", 0.1383, 0.7927, 0.8054], ["O", 0.4561, 0.3551, 0.5856], ["N", 0.1073, 0.6175, 0.4788], ["O", 0.8964, 0.2329, 0.6481], ["O", 0.0604, 0.6495, 0.6497], ["Hf", 0.7523, 0.7823, 0.7136], ["O", 0.3196, 0.9357, 0.8535], ["O", 0.6855, 0.5714, 0.8114], ["O", 0.6252, 0.6315, 0.4694], ["O", 0.4645, 0.1217, 0.611], ["O", 0.505, 0.002, 0.891], ["O", 0.3276, 0.2372, 0.7144], ["O", 0.2179, 0.3421, 0.7846], ["O", 0.4881, 0.4812, 0.8857], ["O", 0.863, 0.7533, 0.7741], ["O", 0.3764, 0.4572, 0.6811], ["O", 0.1086, 0.9296, 0.652], ["Ti", 0.8426, 0.2803, 0.7573], ["O", 0.0581, 0.4248, 0.6791], ["Ti", 0.3721, 0.1129, 0.8572], ["O", 0.4598, 0.006, 0.5082], ["Ti", 0.0629, 0.4212, 0.8129], ["N", 0.5022, 0.3242, 0.9539], ["O", 0.5257, 0.5789, 0.6047], ["O", 0.7754, 0.375, 0.7107], ["O", 0.8063, 0.2413, 0.5161], ["O", 0.2138, 0.5605, 0.7476], ["Ti", 0.6066, 0.45, 0.9288], ["Hf", 0.0499, 0.5778, 0.7193], ["Hf", 0.4067, 0.2706, 0.6475], ["O", 0.7715, 0.7933, 0.6364], ["O", 0.4431, 0.5341, 0.7982], ["O", 0.7168, 0.4577, 0.5431], ["O", 0.699, 0.2693, 0.604], ["O", 0.4972, 0.8828, 0.5918], ["N", 0.856, 0.3739, 0.9722], ["N", 0.0131, 0.2132, 0.9489], ["Ti", 0.862, 0.8846, 0.5353], ["O", 0.7587, 0.9365, 0.862], ["O", 0.9368, 0.9881, 0.7989], ["Ti", 0.849, 0.6293, 0.8167], ["O", 0.3611, 0.8829, 0.9868], ["Ti", 0.6388, 0.0541, 0.8593], ["N", 0.9882, 0.9771, 0.5144], ["Ti", 0.1026, 0.1105, 0.9161], ["Ti", 0.4347, 0.8241, 0.8904], ["O", 0.1257, 0.6242, 0.9845], ["O", 0.006, 0.268, 0.7756], ["O", 0.182, 0.5248, 0.8394]]}, "definitions": "The barrier for holes is the channel's valence edge less the insulator's, and that for electrons is the insulator's conduction edge less the channel's. By our own rule, the glass's valence edge passes over one filled level for every 20 anions, which in oxides usually puts it 0.2 to 0.7 eV under the highest, and with nitrogen can put it further. Its conduction edge passes over up to as many empty levels that are spread over fewer than ten atoms.", "notes_on_the_results": {"why_null": "Most of this design's stacks have no gap, so charge can cross their interfaces and pin the line-up. The mean barriers are left null, as are those of each stack with no gap."}, "run_times": ["r²SCAN and HSE06 on the channel's crystal in our DFT code (8 atoms): 26 s on 16 vCPUs (Intel Xeon).", "melt, quench and vibrations of the glass with PET-MAD, 6 runs (102 atoms): 1,006 to 1,178 s each on 4 vCPUs (Intel Xeon).", "r²SCAN relaxation of the glass in our DFT code, 6 runs (102 atoms): 224 to 1,643 s each on 16 vCPUs (AMD EPYC, Intel Xeon).", "levels of the glass in our DFT code, once with HSE06 and twice with dielectric-dependent PBE0, 6 runs (102 atoms): 353 to 1,717 s each on 16 vCPUs (AMD EPYC).", "melt and quench of the insulator on the channel with PET-MAD, 10 runs (219 atoms): 956 to 1,592 s each on 16 vCPUs (AMD EPYC, Intel Xeon).", "r²SCAN relaxation of the stack in our DFT code, 10 runs (219 atoms): 168 to 379 s each on 16 vCPUs (AMD EPYC, Intel Xeon)."]}